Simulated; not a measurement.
{"formula": "Bi2TiO5", "space_group": "Pnma", "property": "electronic permittivity and Born charges", "method": {"name": "HSE06 perturbation theory, with the ions held, on the structure from r²SCAN", "program": "dft", "known_error": "In our tests of HSE06 on 19 crystals without moments, the electronic permittivity was typically 2% from the measured one, and at worst 35% too low."}, "notes": ["The indices and the reflectance, at normal incidence, hold well below the gap and above the vibrations, and the polarisability is by Clausius and Mossotti's relation. A single permittivity is a mean over directions, and the single index and the reflectance follow from the mean electronic permittivity. The principal indices are listed lowest first, and the birefringence is their spread.", "Tensors have x along a and y in the plane of a and b, and a Born tensor is that of the atom at its site's listed position, with a row for each direction of the field. An element's sites are numbered in the structure's order.", "The structure's stability wasn't tested in HSE06.", "The values leave out spin–orbit coupling.", "The remaining notes are on the crystal's structure and ground state.", "With spin–orbit coupling a gap in r²SCAN is usually too narrow, so it needn't be nearer the real one than the gap without."], "caution": "The crystal's structure or ground state is in some doubt; see the notes after the results.", "values": {"electronic_permittivity": 4.97, "refractive_index": 2.23, "principal_refractive_indices": [2.153, 2.24, 2.292], "birefringence": 0.139, "reflectance_below_the_gap": 0.145, "electronic_polarisability_Å3_per_formula_unit": 16.6, "electronic_permittivity_tensor": [[5.02, 0, 0], [0, 5.25, 0], [0, 0, 4.64]], "born_charges_e": [{"site": "Bi1", "mean": 4.57, "tensor": [[4.58, 0, -0.26], [0, 5.4, 0], [-0.63, 0, 3.74]]}, {"site": "Bi2", "mean": 4.42, "tensor": [[4.23, 0, 0.41], [0, 5.07, 0], [-0.13, 0, 3.96]]}, {"site": "Ti", "mean": 4.79, "tensor": [[4.86, 0, 0.61], [0, 5.19, 0], [1.24, 0, 4.33]]}, {"site": "O1", "mean": -2.58, "tensor": [[-2.52, 0, -0.05], [0, -1.96, 0], [0.41, 0, -3.24]]}, {"site": "O2", "mean": -2.87, "tensor": [[-4.66, 0, -1.07], [0, -2.29, 0], [-1.5, 0, -1.65]]}, {"site": "O3", "mean": -2.81, "tensor": [[-1.85, 0, -0.5], [0, -3.51, 0], [-0.2, 0, -3.06]]}, {"site": "O4", "mean": -2.73, "tensor": [[-1.76, 0, 0.12], [0, -4.42, 0], [0.44, 0, -2.02]]}, {"site": "O5", "mean": -2.8, "tensor": [[-2.87, 0, 0.72], [0, -3.49, 0], [0.22, 0, -2.05]]}]}, "structure": {"cell": {"a": 11.313, "b": 3.913, "c": 11.049}, "sites": [["Bi", "4c", 0.0807, 0.25, 0.2168], ["Bi", "4c", 0.1386, 0.25, 0.552], ["Ti", "4c", 0.2101, 0.25, 0.8639], ["O", "4c", 0.0107, 0.25, 0.3976], ["O", "4c", 0.0609, 0.25, 0.8159], ["O", "4c", 0.2546, 0.25, 0.0293], ["O", "4c", 0.2525, 0.25, 0.3725], ["O", "4c", 0.3134, 0.25, 0.7308]], "relaxed_in": "r²SCAN", "starting_structure": "a calculated one from the Alexandria database"}, "ground_state": {"method": "r²SCAN", "program": "dft", "energy_above_hull_meV_per_atom": 37, "magnetic_order": "none"}, "notes_on_the_results": {"notes": ["The remaining notes are on the crystal's structure and ground state.", "Another structure of this formula, one from the Materials Project in space group Cmc2_1, lies 23 meV per atom below the crystal.", "The ground state's band edges weren't searched for again with spin–orbit coupling, so its gap with that may be too wide.", "Without spin–orbit coupling, a wide gap in r²SCAN of an oxide of Bi is typically within about 10% of the measured edge of absorption."]}, "run_times": {"this_property": ["HSE06 single point (32 atoms, 6 k-points): 19 s on 16 vCPUs (AMD EPYC).", "HSE06 DFPT permittivity and Born charges with their ground state (32 atoms, 6 k-points, further k-points of its own for the field's response): 2.1 min on 16 vCPUs (AMD EPYC).", "Together these used 38 vCPU-minutes."]}}